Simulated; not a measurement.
{"formula": "C5H6OS", "space_group": "P2_12_12_1", "property": "effective masses", "method": {"name": "r²SCAN+rVV10 without spin–orbit coupling or phonons, as the bare bands' conductivity masses, averaged over each edge's carriers at 300 K", "program": "The DFT code and BoltzTraP2 26.3.1"}, "notes": ["A carrier's mass is the harmonic mean over directions.", "The distance to the next band is the least at one k-point, among the states within 0.1 eV of the edge.", "Coordinates of k are in the reciprocal axes of the conventional cell.", "The remaining notes are on the crystal's structure and ground state.", "In a crystal of molecules, the gap in r²SCAN+rVV10 was typically 35 to 45% narrower than by G₀W₀ in our tests."], "values": {"electron_mass_mₑ": 3.1, "electron_masses_by_direction_mₑ": {"along a": 1.7, "along c": 3.0, "along b": 20}, "electron_density_of_states_mass_mₑ": 7.1, "effective_density_of_conduction_states_at_300_K_per_cm3": 4.8e+20, "conduction_bottom_at": "near k = (0.44, 0.23, 0)", "distance_to_the_next_conduction_band_eV": 0.0, "hole_mass_mₑ": 5.5, "hole_masses_by_direction_mₑ": {"along b": 3.6, "along c": 4.7, "along a": 18}, "hole_density_of_states_mass_mₑ": 5.8, "effective_density_of_valence_states_at_300_K_per_cm3": 3.5e+20, "valence_top_at": "Γ", "distance_to_the_next_valence_band_eV": 0.0}, "structure": {"cell": {"a": 6.542, "b": 6.971, "c": 11.465}, "sites": [["C", "4a", 0.0244, 0.1222, 0.3044], ["C", "4a", 0.0892, 0.0042, 0.393], ["C", "4a", 0.1393, 0.0268, 0.7656], ["C", "4a", 0.1985, 0.5688, 0.9913], ["C", "4a", 0.217, 0.0813, 0.8712], ["H", "4a", -0.0034, 0.0703, 0.7266], ["H", "4a", 0.1138, 0.7058, 0.2021], ["H", "4a", 0.1699, 0.7235, 0.9898], ["H", "4a", 0.1408, 0.1775, 0.9313], ["H", "4a", 0.1941, 0.4653, 0.5615], ["H", "4a", 0.2628, 0.5232, 0.9082], ["O", "4a", 0.0114, 0.4664, 0.0061], ["S", "4a", 0.2004, 0.127, 0.1936]], "relaxed_in": "r²SCAN+rVV10", "starting_structure": "a measured one from the Crystallography Open Database"}, "ground_state": {"method": "r²SCAN+rVV10", "program": "dft", "energy_above_hull_meV_per_atom": 227, "magnetic_order": "none"}, "notes_on_the_results": {"on_the_method": {"known_error": "We have no test on crystals of molecules or on bands as narrow as its electrons' and holes', whose masses depend strongly on the functional, and whose real carriers often hop as small polarons."}}, "run_times": {"this_property": ["r²SCAN+rVV10 single point with band energies, 6 runs (52 atoms, 18 k-points): from 4 s (bands at 1 k-point) to 2.6 min (bands at 320 k-points) on 16 vCPUs, summing to 5.7 min.", "BoltzTraP2, band interpolation and Boltzmann transport (52 atoms, 8 bands, 313 irreducible k-points): 3 s on 4 vCPUs (AMD EPYC).", "Together these used 92 vCPU-minutes."]}}